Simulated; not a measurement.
{"formula": "SnVSe2", "space_group": "P6_3/mmc", "property": "magnetocrystalline anisotropy and orbital moments", "method": {"name": "r²SCAN with spin–orbit coupling, in the projected form, by second variation, summed by tetrahedra", "program": "dft", "known_error": "On 20 ferromagnetic metals in our tests, given their measured structures and orders, it had the measured easy direction for 16 and the anisotropy constant within a factor of two for 10, but another order can reverse its sign. r²SCAN has no unique form for spins that can tilt. On 60 random magnets with small cells, in the DFT code but with smearing, older PAW data and coarser k-meshes, the spin–orbit part in its multicollinear form, which we trust less, differed from the projected form's by a median of 21%, and had the other sign for 6. In the projected form, second variation came within 10% of self-consistent runs for 56 of the 58 of those that had both."}, "notes": ["The anisotropy is for 0 K, and includes the dipolar energy. We haven't tested the orbital moments against measurements.", "The remaining notes are on the crystal's structure and ground state.", "Without a U, r²SCAN can turn an insulating sulfide or selenide with moments into a metal, as r²SCAN did GaV₄S₈ in our tests, though most such metals had no gap in HSE06 either.", "r²SCAN can give a metal moments that are too large, or that the real one lacks, and can choose the wrong order."], "caution": "The crystal's structure or ground state is in some doubt; see the notes after the results.", "structure": {"cell": {"a": 3.412, "c": 17.936}, "sites": [["Sn", "2a", 0, 0, 0], ["V", "2c", "1/3", "2/3", 0.25], ["Se", "4e", 0, 0, 0.1642]], "relaxed_in": "r²SCAN", "starting_structure": "a calculated one, made by putting other elements into a structure from the Materials Project or the Crystallography Open Database and relaxing it with the learned potential PET-OMat"}, "values": {"anisotropy_constant_MJ_per_m3": 0.1, "anisotropy_energy_meV_per_magnetic_atom": 0.058, "easy_axis": "a", "hard_axis": "c", "direction_is_clear_of_the_k_point_error": true, "orbital_moments_μB": {"spins along a": {"V": -0.009, "Se": 0.002}, "spins along [120]": {"V": -0.002, "Se": 0.002}}}, "ground_state": {"method": "r²SCAN", "program": "dft", "energy_above_hull_meV_per_atom": 134, "magnetic_order": "antiferromagnetic"}, "notes_on_the_results": {"notes": ["In the calculated order, spins are opposed in 2/3 of the V–V pairs at 3.41 Å. The real crystal's pattern can be another.", "Spin–orbit coupling is added to the collinear state by second variation. In r²SCAN the spin moments within atomic spheres are V ±1.23, Se ±0.04 μB.", "The easiest direction is a. Spins along [120] cost 0.058 meV per magnetic atom more, and along c, the hardest, 0.256. The barrier between the first two is K = 0.102 MJ/m³, to within about 0.020 from the k-points and how they are summed. The order has less symmetry than the crystal, and this is for the domain whose spins are reversed by the shortest step along [110] and kept by that along a.", "In meV per magnetic atom, the energy along [120] less that along a is made of +0.045 from spin–orbit coupling in second variation with smearing, +0.000 from removing the smearing and +0.012 from the dipolar fields between the atoms (without a sample's shape). Half the change in each element's spin–orbit energy is Sn +0.000, V +0.007, Se +0.037. That splits what two elements cause together equally between them, and would add up to the first part if second order were exact.", "Orbital moments are means over a site's atoms, projected on orthogonalised (Löwdin) atomic orbitals, in second variation, and positive where parallel to the atom's spin.", "The dipolar part is summed over the spin density of the run without spin–orbit coupling. It leaves out each atom's field on itself, taking an atom to be all the points that lie nearest to it.", "In its projected form, r²SCAN sees the spin density only along the direction that is being tested, so a tilt of the spins away from that direction has no exchange field.", "The finest k-mesh has 960 points. The directions' energies are summed on it by tetrahedra, which have no smearing but converge more slowly with the k-mesh. The density, the spin and orbital moments and the elements' shares have a Gaussian smearing of 0.1 eV. The PAW data and the cutoff, of 495 eV, are the defaults of the DFT code.", "The remaining notes are on the crystal's structure and ground state.", "In its magnetic order, a distortion strains the crystal by up to 0.9% and shifts atoms by up to 0.08 Å, which is averaged out in the structure that is given."]}, "run_times": {"this_property": ["r²SCAN single point (16 atoms, 120 k-points, spin-polarised): 40 s on 8 vCPUs (Intel Xeon).", "NumPy and SciPy, dipolar sum over the spin density: 10 s on 8 vCPUs (Intel Xeon).", "r²SCAN single point with force-theorem magnetic anisotropy, continued from the converged state (16 atoms, 120 k-points, 960-point k-mesh for the non-self-consistent bands, spin-polarised): 8.8 min on 8 vCPUs (Intel Xeon).", "Together these used 77 vCPU-minutes."]}}